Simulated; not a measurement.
{"formula": "CrFeSb4", "space_group": "P2/m", "property": "Mössbauer parameters", "of": {"nucleus": "121Sb"}, "method": {"name": "r²SCAN", "program": "dft", "known_error": "In our tests its isomer shifts missed 16 measured ones by 0.5 mm/s on average, and its quadrupole couplings missed 83 measured ones of various elements, three of them Sb's, by 10% in the median."}, "notes": ["The parameters are for atoms at rest. Velocities are for the γ ray of 37.13 keV. The coupling is eQVzz, for the ground level's tabulated quadrupole moment Q of −543 mb (Stone, IAEA, INDC(NDS)-0833, 2021). A site's number counts its element's sites in the structure's order.", "The hyperfine field rests on the calculated magnetic order, leaves out its orbital and dipolar parts, and isn't given as a value. At Sb in Pd₂MnSb it was 15% too large (Phys. Rev. C 13, OSTI 7362589).", "The isomer shift is against InSb, from the density at the nucleus by a straight line that is fitted to the measured shifts of 16 sites. In our tests that line put InSb itself at +0.47 mm/s, and not at zero. How well it ranks similar crystals hasn't been tested.", "Spin–orbit coupling is left out, which can move the gradients at and beside Sb. In our tests it moved some heavy elements' by next to nothing, and Bi's in Bi₂Se₃ by over half.", "The gradients are those of the magnetic state, whose order, uneven filling of the orbitals or slight distortion can give a site a gradient or an asymmetry that the structure's symmetry forbids.", "The remaining notes are on the crystal's structure and ground state.", "r²SCAN puts the magnetic metals Cr, Fe and Co too low in energy beside many of their compounds, so one that has been made can seem unstable, most of all where that element is among its competing phases.", "A non-collinear magnetic order, of which none was calculated, may be lower.", "r²SCAN can give a metal moments that are too large, or that the real one lacks, and can choose the wrong order."], "caution": "The crystal's structure or ground state is in some doubt; see the notes after the results.", "structure": {"cell": {"a": 5.953, "b": 3.28, "c": 6.76, "beta": 90.03}, "sites": [["Cr", "1a", 0, 0, 0], ["Fe", "1h", 0.5, 0.5, 0.5], ["Sb", "2m", 0.1933, 0, 0.3689], ["Sb", "2n", 0.3269, 0.5, 0.8512]], "relaxed_in": "r²SCAN", "starting_structure": "a calculated one from the Materials Project"}, "values": {"sites": {"Sb1": {"isomer_shift_mm_per_s": -0.5, "quadrupole_coupling_mm_per_s": 11.76, "Vzz_1e21_V_per_m2": -26.8, "asymmetry": 0.27, "Vzz_axis": "at 47° to its shortest bond (to Fe)", "contact_hyperfine_field_T": null}, "Sb2": {"isomer_shift_mm_per_s": -0.47, "quadrupole_coupling_mm_per_s": 10.93, "Vzz_1e21_V_per_m2": -24.9, "asymmetry": 0.06, "Vzz_axis": "at 20° to its shortest bond (to Fe)", "contact_hyperfine_field_T": null}}, "mean_isomer_shift_mm_per_s": -0.49}, "ground_state": {"method": "r²SCAN", "program": "dft", "energy_above_hull_meV_per_atom": 70, "magnetic_order": "antiferromagnetic"}, "notes_on_the_results": {"notes": ["At Sb1 the calculation gives a contact hyperfine field of size 10.1 T.", "At Sb2 the calculation gives a contact hyperfine field of size 2.3 T.", "By Löwdin's projections, Sb1's valence shell holds 1.71 s and 3.41 p electrons, of which the p orbital along the axis of Vzz holds 1.32 electrons, and the two across it 1.05 each on average; Sb2's valence shell holds 1.69 s and 3.42 p electrons, of which the p orbital along the axis of Vzz holds 1.31 electrons, and the two across it 1.06 each on average. These counts move charge from anions to cations, so they compare only between sites with like neighbours, and to about 0.03 electron. In our tests such counts followed large changes of a gradient, but not always those of about 10%. In a few test crystals an s electron was worth about −19 mm/s of shift, and a p electron +1.", "The remaining notes are on the crystal's structure and ground state.", "In its magnetic order, a distortion strains the crystal by up to 0.3% and shifts atoms by up to 0.01 Å, which is averaged out in the structure that is given."]}, "run_times": {"this_property": ["r²SCAN single point with electric field gradients, 2 runs (12 atoms, spin-polarised): 2.0 min (392 k-points) and 4.2 min (756 k-points) on 16 vCPUs (Intel Xeon).", "r²SCAN single point (12 atoms, 360 k-points, spin-polarised): 90 s on 16 vCPUs (AMD EPYC).", "Together these used 2.1 vCPU-hours."]}}